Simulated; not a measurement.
{"formula": "LaAgSnTe3", "space_group": "P2_1/m", "property": "electronic permittivity and Born charges", "method": {"name": "HSE06 perturbation theory, with the ions held, on the structure from r²SCAN+rVV10", "program": "dft", "known_error": "In our tests of HSE06 on 19 crystals without moments, the electronic permittivity was typically 2% from the measured one, and at worst 35% too low."}, "notes": ["The indices and the reflectance, at normal incidence, hold well below the gap and above the vibrations, and the polarisability is by Clausius and Mossotti's relation. A single permittivity is a mean over directions, and the single index and the reflectance follow from the mean electronic permittivity. The principal indices are listed lowest first, and the birefringence is their spread.", "Tensors have x along a and y in the plane of a and b, and a Born tensor is that of the atom at its site's listed position, with a row for each direction of the field. An element's sites are numbered in the structure's order.", "The structure's stability wasn't tested in HSE06.", "The values leave out spin–orbit coupling.", "The remaining notes are on the crystal's structure and ground state.", "r²SCAN+rVV10 puts Cu's and Ag's filled d levels too high, so such a compound's gap is typically 0.6 to 1.1 eV too narrow, and can close."], "caution": "Some of these results are doubtful; see the notes after them.", "values": {"electronic_permittivity": 11.9, "refractive_index": 3.45, "principal_refractive_indices": [3.341, 3.504, 3.505], "birefringence": 0.164, "reflectance_below_the_gap": 0.303, "electronic_polarisability_Å3_per_formula_unit": 35.4, "electronic_permittivity_tensor": [[11.5, 0, -0.5], [0, 12.3, 0], [-0.5, 0, 11.9]], "born_charges_e": [{"site": "Ag", "mean": 0.76, "tensor": [[0.65, 0, 0.15], [0, 0.94, 0], [0.02, 0, 0.71]]}, {"site": "La", "mean": 4.45, "tensor": [[4.12, 0, -0.78], [0, 4.74, 0], [-0.9, 0, 4.48]]}, {"site": "Sn", "mean": 4.28, "tensor": [[4.35, 0, 0.53], [0, 4.49, 0], [0.86, 0, 4.0]]}, {"site": "Te1", "mean": -3.38, "tensor": [[-3.71, 0, -0.56], [0, -3.63, 0], [-0.49, 0, -2.79]]}, {"site": "Te2", "mean": -3.44, "tensor": [[-4.01, 0, 0.45], [0, -3.69, 0], [0.54, 0, -2.61]]}, {"site": "Te3", "mean": -2.68, "tensor": [[-1.4, 0, 0.21], [0, -2.86, 0], [-0.03, 0, -3.78]]}]}, "structure": {"cell": {"a": 9.117, "b": 4.36, "c": 9.734, "beta": 102.48}, "sites": [["Ag", "2e", 0.0784, 0.25, 0.0772], ["La", "2e", 0.1764, 0.25, 0.7387], ["Sn", "2e", 0.6628, 0.25, 0.6546], ["Te", "2e", 0.0931, 0.25, 0.3746], ["Te", "2e", 0.5832, 0.25, 0.3354], ["Te", "2e", 0.7512, 0.25, 0.0018]], "relaxed_in": "r²SCAN+rVV10", "starting_structure": "a calculated one from the Alexandria database"}, "ground_state": {"method": "r²SCAN+rVV10", "program": "dft", "energy_above_hull_meV_per_atom": 41, "magnetic_order": "none"}, "notes_on_the_results": {"notes": ["Those differ slightly, which adds to the error of any difference between the runs, and can by itself fail a check.", "The field's first k-mesh was too coarse, so HSE06's response is from a finer one.", "Where the gap without exact exchange is narrow or closed, as it is here, HSE06's electronic permittivity can be far off."]}, "run_times": {"this_property": ["HSE06 single point (12 atoms, 24 k-points): 22 s on 16 vCPUs (AMD EPYC).", "HSE06 DFPT permittivity and Born charges with their ground state (12 atoms, 24 k-points): 18 min on 32 vCPUs (AMD EPYC).", "r²SCAN DFPT permittivity and Born charges with their ground state (12 atoms, 24 k-points): 1.8 min on 16 vCPUs (AMD EPYC).", "r²SCAN DFPT permittivity and Born charges with their ground state (12 atoms, 72 k-points, 200-point k-mesh for the density and further k-points of its own for the field's response): 2.3 min on 16 vCPUs (AMD EPYC).", "HSE06 DFPT permittivity and Born charges with their ground state (12 atoms, 80 k-points, further k-points of its own for the field's response): 6.1 min on 32 vCPUs (AMD EPYC).", "Together these used 14 vCPU-hours."]}}